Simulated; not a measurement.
{"material": "H-MoSTe (Te–Mo–S from the bottom) on MoSe₂, antiparallel", "series": ["One layer on MoSe₂, antiparallel, on a common lattice: the upper layer changes", "H-MoSTe (Te–Mo–S from the bottom) on one layer, antiparallel, on a common lattice: the lower layer changes"], "method": "Plane-wave PAW DFT in VASP, with static nuclei and a dipole correction, for a free-standing stack. It's relaxed in r²SCAN+rVV10 at 380 eV and 12×12 k-points, and again in each of rev-vdW-DF2, optB86b-vdW and LDA, on that method's own lattice. The layers are strained to one lattice, at which their tensions cancel, so there is no moiré. HSE06-D3(BJ) gives single points on the r²SCAN+rVV10 structures, at 350 eV and 9×9 k-points. Levels are generalised Kohn–Sham ones, on the mesh and the lines of symmetry, or for HSE06 on its mesh and at the main method's edges and valleys. Spin–orbit coupling is left out unless it's named, and starts with spin were tried in r²SCAN+rVV10. Each layer's type of structure is assumed, and it may never have been made in that form. The whole upper layer is shifted along the cell's long diagonal, and at each shift only its mean place in the plane is held. Each stacking keeps its symmetry, which in the hollows is threefold. Barriers and stresses are read from a Fourier series through those energies and slopes. Real bilayers switch by moving their walls, so the barrier gives no coercive field. The FFT grids are set by hand, so that compared runs share them, and VASP warns wherever one is under its accurate size.", "definitions": "In the eclipsed stacking the facing anions lie over each other, and the hollow ones are a third and two thirds of the cell's long diagonal from it. A stacking's letters are its planes' sites from the bottom, with capitals for the anions and a space between layers. Two layers are parallel if the sites run the same way from the first plane of each to its second. The binding energy is against the layers alone on the same lattice, per area of one interface, and a spacing is between the facing planes of atoms. The potential's step is the electrostatic potential in the vacuum above less that below, and so is positive where the dipole points up. An electron's vacuum level is that much higher below than above. The polarisation is the dipole per area, which is ε₀ times the step. The moved electrons are those that cross the middle of a gap as the layers are put together.", "known_errors": ["Against measurements, r²SCAN+rVV10's mean absolute error, as a share of their mean, is 16% for the steps of BN's and four dichalcogenides' parallel stacks of 2 to 6 layers (chiefly Wang et al., arXiv:2108.07659, and Cao et al., arXiv:2407.20303; 14 values, mostly too low; 18% in changes between like cases, with 13 of 16 the right way; mark met); 2.8% for a BN bilayer's steps up to 1.7 GPa (arXiv:2609.30491; 5 values, mostly too high; 13% in changes between like cases, with 10 of 10 the right way; mark met); 6% for the splittings at K between the layers of WSe₂ (2 values; 36% in changes between like cases, with 1 of 1 the right way; mark met); 7% for bilayers' shear modes (10 values, mostly too low; 29% in changes between like cases, with 4 of 4 the right way; mark met); 6% for their breathing modes (7 values, mostly too low; 48% in changes between like cases, with 5 of 5 the right way; mark met); 51% for a shear wall's width in WS₂ (Weston et al., arXiv:1911.12664, who don't define it; 1 value, too high; mark missed); 0.3% for hexagonal layers' lattice constants, against their bulk crystals' (11 values, mostly too high; 2.2% in changes between like cases, with 53 of 53 the right way; mark met); 1.6% for the distances between layers' middles, against their bulk crystals' (13 values, mostly too high; 3.4% in changes between like cases, with 67 of 67 the right way; mark met). The marks are our own, and were set beforehand.", "Barriers and binding energies weren't checked against measurements. In an early sample of these bilayers, the bridge's energy differs from the RPA's by 6% (40 cases, and 30% at worst) in r²SCAN+rVV10, and by 77% (40 cases, mostly above, and 124% at worst) in HSE06-D3(BJ). Neither the RPA nor HSE06-D3(BJ) has its own spacings, on which that energy depends steeply.", "The LDA has no long-range dispersion. Its binding energies in an early sample of bilayers differ from r²SCAN+rVV10's by 34% (144 cases, mostly below, and 50% at worst).", "In an early sample, Quantum ESPRESSO differs from VASP by 7% (47 cases, mostly below, and at worst −9.9 against +1.9 mV) in the step, and 11% (56 cases, mostly below, and 18% at worst) in the bridge's energy. Each such percentage is the sum of the differences' sizes over the sum of the values'. A later case can differ by more than the sample's worst.", "A Janus layer's own step differs between the codes through Quantum ESPRESSO's potentials, which were made for PBE. In one MoSSe layer its step is 11% under VASP's with PseudoDojo's and 5% over with SG15's, while harder potentials move VASP's by under 2%.", "Band edges and gaps weren't checked against measurements. These methods' gaps, HSE06's included, are usually under a free layer's quasiparticle gap."], "layers_from_the_bottom": [{"layer": "MoSe₂", "structure": "trigonal prismatic (H)", "r²SCAN+rVV10": {"own_lattice_constant_A": 3.302, "strain_percent": 0.69, "size_of_its_own_step_V": 0.0}}, {"layer": "H-MoSTe (Te–Mo–S from the bottom)", "structure": "trigonal prismatic (H)", "r²SCAN+rVV10": {"own_lattice_constant_A": 3.35, "strain_percent": -0.73, "size_of_its_own_step_V": 1.536}}], "symmetry": "The two hollow stackings aren't related by symmetry, so they can differ in energy, and their dipoles needn't be opposite.", "lattice_constant_A": {"r²SCAN+rVV10": 3.325, "rev-vdW-DF2": 3.317, "optB86b-vdW": 3.314, "LDA": 3.268}, "binding_energy_in_the_lower_hollow_meV_per_A2": {"r²SCAN+rVV10": 22.59, "LDA": 15.05}, "stackings": {"first hollow": {"sites": "AbA BaB", "spacing_A": {"r²SCAN+rVV10": 3.426, "rev-vdW-DF2": 3.308, "optB86b-vdW": 3.316, "LDA": 3.191}, "potential's_step_mV": {"r²SCAN+rVV10": -1399.6, "rev-vdW-DF2": -1306.4, "optB86b-vdW": -1315.2, "LDA": -1255.8, "HSE06-D3(BJ)": -1495.0}, "upward_force_left_on_the_upper_layer_eV_per_A_per_cell": {"HSE06-D3(BJ)": -0.182}, "electrons_moved_up_1e12_per_cm2": {"r²SCAN+rVV10": [-4.51]}, "shear_mode_of_rigid_layers_per_cm": {"r²SCAN+rVV10": 18.1, "optB86b-vdW": 19.7, "LDA": 22.7}, "breathing_mode_of_rigid_layers_per_cm": {"r²SCAN+rVV10": 29.3, "rev-vdW-DF2": 30.9, "optB86b-vdW": 30.5, "LDA": 32.3}, "gap_eV": {"r²SCAN+rVV10": 0.616, "rev-vdW-DF2": 0.74, "rev-vdW-DF2 with spin–orbit coupling": 0.714, "optB86b-vdW": 0.75, "LDA": 0.817, "HSE06": 0.947}, "valence_and_conduction_edges_against_the_vacuum_above_eV": {"r²SCAN+rVV10": [-6.123, -5.507], "rev-vdW-DF2": [-6.162, -5.422], "rev-vdW-DF2 with spin–orbit coupling": [-6.147, -5.434], "optB86b-vdW": [-6.12, -5.371], "LDA": [-6.175, -5.358], "HSE06": [-6.368, -5.421]}, "their_places": {"r²SCAN+rVV10": ["Γ, with 2% and 98% on the layers from the bottom", "K, with 100% and 0% on the layers from the bottom"], "rev-vdW-DF2 with spin–orbit coupling": ["0.06 of the way from Γ to K, with 2% and 98% on the layers from the bottom", "K, with 100% and 0% on the layers from the bottom"], "HSE06": ["Γ, with 2% and 98% on the layers from the bottom", "K, with 100% and 0% on the layers from the bottom"]}}, "second hollow": {"sites": "AbA CbC", "energy_over_the_first_hollow_meV_per_cell": {"r²SCAN+rVV10": 31.38, "LDA": 52.61, "HSE06-D3(BJ)": 57.67}, "spacing_A": {"r²SCAN+rVV10": 3.605, "rev-vdW-DF2": 3.51, "optB86b-vdW": 3.52, "LDA": 3.477}, "potential's_step_mV": {"r²SCAN+rVV10": -1379.2, "rev-vdW-DF2": -1281.6, "optB86b-vdW": -1292.5, "LDA": -1236.6, "HSE06-D3(BJ)": -1477.8}, "upward_force_left_on_the_upper_layer_eV_per_A_per_cell": {"HSE06-D3(BJ)": -0.154}, "electrons_moved_up_1e12_per_cm2": {"r²SCAN+rVV10": [-4.91]}, "shear_mode_of_rigid_layers_per_cm": {"r²SCAN+rVV10": 9.3, "optB86b-vdW": 9.3, "LDA": 7.7}, "breathing_mode_of_rigid_layers_per_cm": {"r²SCAN+rVV10": 26.0, "rev-vdW-DF2": 26.6, "optB86b-vdW": 26.4, "LDA": 24.4}, "gap_eV": {"r²SCAN+rVV10": 0.641, "rev-vdW-DF2": 0.77, "rev-vdW-DF2 with spin–orbit coupling": 0.742, "optB86b-vdW": 0.778, "LDA": 0.912, "HSE06": 0.971}, "valence_and_conduction_edges_against_the_vacuum_above_eV": {"r²SCAN+rVV10": [-6.131, -5.49], "rev-vdW-DF2": [-6.172, -5.402], "rev-vdW-DF2 with spin–orbit coupling": [-6.156, -5.414], "optB86b-vdW": [-6.13, -5.352], "LDA": [-6.191, -5.279], "HSE06": [-6.377, -5.406]}, "their_places": {"r²SCAN+rVV10": ["Γ, with 1% and 99% on the layers from the bottom", "K, with 100% and 0% on the layers from the bottom"], "rev-vdW-DF2 with spin–orbit coupling": ["0.09 of the way from Γ to K, with 1% and 99% on the layers from the bottom", "K, with 100% and 0% on the layers from the bottom"], "HSE06": ["Γ, with 1% and 99% on the layers from the bottom", "K, with 100% and 0% on the layers from the bottom"]}}, "bridge": {"sites": "midway between the hollows", "energy_over_the_first_hollow_meV_per_cell": {"r²SCAN+rVV10": 28.1, "LDA": 42.83, "HSE06-D3(BJ)": 54.14}, "spacing_A": {"r²SCAN+rVV10": 3.602, "LDA": 3.437}, "potential's_step_mV": {"r²SCAN+rVV10": -1398.5, "LDA": -1259.4, "HSE06-D3(BJ)": -1494.4}, "upward_force_left_on_the_upper_layer_eV_per_A_per_cell": {"HSE06-D3(BJ)": -0.156}}, "eclipsed": {"sites": "AbA AcA", "energy_over_the_first_hollow_meV_per_cell": {"r²SCAN+rVV10": 75.71, "LDA": 84.7, "HSE06-D3(BJ)": 149.4}, "spacing_A": {"r²SCAN+rVV10": 4.017, "rev-vdW-DF2": 3.921, "optB86b-vdW": 3.926, "LDA": 3.923}, "potential's_step_mV": {"r²SCAN+rVV10": -1443.3, "rev-vdW-DF2": -1356.2, "optB86b-vdW": -1366.0, "LDA": -1327.4, "HSE06-D3(BJ)": -1536.1}, "upward_force_left_on_the_upper_layer_eV_per_A_per_cell": {"HSE06-D3(BJ)": -0.126}}}, "sliding_between_the_hollows": {"change_in_the_step_from_the_first_to_the_second_mV": {"r²SCAN+rVV10": 20.4, "rev-vdW-DF2": 24.8, "optB86b-vdW": 22.6, "LDA": 19.2, "HSE06-D3(BJ)": 17.2}, "half_the_change_in_polarisation_pC_per_m": {"r²SCAN+rVV10": 0.09, "rev-vdW-DF2": 0.11, "optB86b-vdW": 0.1, "LDA": 0.085, "HSE06-D3(BJ)": 0.076}, "methods_agree_on_that_change's_sign": "yes", "methods_agree_on_the_lower_hollow": "yes", "barrier_from_the_lower_hollow_meV_per_cell": {"r²SCAN+rVV10": 32.98, "LDA": 53.12}, "barrier_from_the_lower_hollow_meV_per_A2": {"r²SCAN+rVV10": 3.444, "LDA": 5.745}, "barrier_from_the_higher_hollow_meV_per_cell": {"r²SCAN+rVV10": 1.59, "LDA": 0.51}, "largest_shear_stress_out_of_the_lower_hollow_MPa": {"r²SCAN+rVV10": 657.0, "LDA": 1057.0}}, "r²SCAN+rVV10_along_the_long_diagonal": {"shift_from_the_eclipsed_stacking_A": [0.0, 0.96, 1.92, 2.4, 2.88, 3.36, 3.84, 4.799], "energy_meV_per_cell": [75.71, 48.89, 0.0, 12.27, 28.1, 32.97, 31.38, 54.91], "spacing_A": [4.017, 3.776, 3.426, 3.499, 3.602, 3.624, 3.605, 3.821], "potential's_step_mV": [-1443.3, -1422.6, -1399.6, -1401.3, -1398.5, -1387.3, -1379.2, -1418.3]}, "r²SCAN+rVV10_structure_in_the_first_hollow": {"cell_A": [[2.8797, -1.6626, 0.0], [2.8797, 1.6626, 0.0], [0.0, 0.0, 24.0]], "fractional_positions": {"Se": "0.0000 0.0000 0.2892; 0.0000 0.0000 0.4271", "Mo": "0.3333 0.3333 0.3581; 0.0000 0.0000 0.6491", "Te": "0.3333 0.3333 0.5698", "S": "0.3333 0.3333 0.7108"}}, "run_times": ["r²SCAN+rVV10 relaxation in VASP, 13 runs (3 to 6 atoms): 42 to 494 s each on 8 vCPUs (AMD EPYC, Intel Xeon).", "r²SCAN+rVV10 relaxation in VASP, 8 runs (3 to 6 atoms): 89 to 444 s each on 16 vCPUs (AMD EPYC, Intel Xeon).", "r²SCAN+rVV10 single point and bands in VASP, 2 runs (6 atoms): 117 to 178 s each on 16 vCPUs (AMD EPYC, Intel Xeon).", "r²SCAN+rVV10 single points in VASP, 2 runs (6 atoms): 398 to 451 s each on 8 vCPUs (AMD EPYC).", "rev-vdW-DF2 relaxation in VASP, 18 runs (3 to 6 atoms): 38 to 219 s each on 8 vCPUs (AMD EPYC, Intel Xeon).", "rev-vdW-DF2 single point and bands in VASP, 2 runs (6 atoms): 99 to 138 s each on 8 vCPUs (AMD EPYC, Intel Xeon).", "rev-vdW-DF2 single point and bands with spin–orbit coupling in VASP, 2 runs (6 atoms): 233 to 310 s each on 16 vCPUs (AMD EPYC).", "rev-vdW-DF2 single points in VASP, 2 runs (6 atoms): 184 to 273 s each on 8 vCPUs (AMD EPYC, Intel Xeon).", "optB86b-vdW relaxation in VASP, 18 runs (3 to 6 atoms): 27 to 306 s each on 8 vCPUs (AMD EPYC, Intel Xeon).", "optB86b-vdW single point and bands in VASP, 2 runs (6 atoms): 104 to 155 s each on 8 vCPUs (AMD EPYC).", "optB86b-vdW single points in VASP, 2 runs (6 atoms): 270 to 325 s each on 8 vCPUs (AMD EPYC).", "LDA relaxation in VASP, 18 runs (3 to 6 atoms): 18 to 253 s each on 8 vCPUs (AMD EPYC, Intel Xeon).", "LDA single point and bands in VASP, 2 runs (6 atoms): 93 to 144 s each on 8 vCPUs (Intel Xeon).", "LDA single points in VASP, 2 runs (6 atoms): 134 to 144 s each on 8 vCPUs (AMD EPYC).", "HSE06-D3(BJ) single point in VASP, 4 runs (6 atoms): 803 to 1,265 s each on 32 vCPUs (AMD EPYC, Intel Xeon).", "r²SCAN+rVV10 single points with spin in VASP, 2 runs (6 atoms): 360 to 458 s each on 8 vCPUs (AMD EPYC, Intel Xeon).", "r²SCAN+rVV10 single points of the layers, together and alone, in VASP, 2 runs (6 atoms): 101 to 247 s each on 8 vCPUs (AMD EPYC)."]}